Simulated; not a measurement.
{"formula": "V2RhAu", "space_group": "P4/mmm", "property": "altermagnetism and spin splitting", "method": {"name": "r²SCAN", "program": "The DFT code and BoltzTraP2 26.3.1", "known_error": "Its classing of a given order agreed with a second analysis for all 137 antiferromagnets in our tests, and r²SCAN overstated the largest splitting by 40% in the one metal that we set against photoemission (Yang et al., arXiv:2405.12575)."}, "notes": ["In the calculated order, spins are opposed in all of the V–V pairs at 2.72 Å and in none at 3.85 Å. The real crystal's pattern can be another.", "The remaining notes are on the crystal's structure and ground state.", "r²SCAN can give a metal moments that are too large, or that the real one lacks, and can choose the wrong order."], "values": {"is_altermagnet": true, "largest_spin_moment_within_a_sphere_μB": 1.31, "wave_type": "d", "mean_splitting_in_the_top_1_eV_of_filled_states_eV": 0.139, "mean_splitting_in_the_bottom_1_eV_of_empty_states_eV": 0.13, "largest_splitting_in_those_filled_states_eV": 0.7, "largest_spin_polarisation_of_a_current_percent": 18, "is_clearly_below_other_sorts_of_order": null, "best_other_order_less_best_altermagnet_meV_per_magnetic_atom": 5.3}, "structure": {"cell": {"a": 3.851, "c": 3.897}, "sites": [["V", "2e", 0, 0.5, 0.5], ["Rh", "1a", 0, 0, 0], ["Au", "1c", 0.5, 0.5, 0]], "relaxed_in": "r²SCAN", "starting_structure": "a calculated one from the Alexandria database"}, "ground_state": {"method": "r²SCAN", "program": "dft", "energy_above_hull_meV_per_atom": 78, "magnetic_order": "antiferromagnetic"}, "notes_on_the_results": {"notes": ["It is an altermagnet, of d-wave type. No translation or inversion takes one spin's atoms to the other's, but a fourfold rotation does. So the two spins' bands are split, with a sign that changes across two surfaces through Γ. Of the orders that were searched, the best that isn't an altermagnet lies 5.3 meV per V higher. An order that alternates from cell to cell is no altermagnet. For each of the 5 distinct ways to double the cell, the one that is most like this order was also run, with no atom moved from this order's own relaxed structure. The lowest of those, which alternates across the (111) planes, lies 9.5 meV per V higher. The energy that is given for the best other order counts the lowest of the doubled cells too.", "The splittings leave out spin–orbit coupling, and are between each band and the same band of the other spin at its k-point. A mean splitting is over a mesh of 1,009 k-points that is skewed to keep off the planes where symmetry allows no splitting. The largest splitting found in the top 1 eV of the filled states is 0.70 eV, between −0.24 and +0.46 eV from the Fermi level, at a point near k = (0.35, 0.01, 0.16). Bands are paired in order of energy, which understates a splitting where they cross. By BoltzTraP2, at 300 K and with one relaxation time for both spins, a current is polarised by up to 18%, one way along [0 1 0] and the other way along [1 0 0]. Here k is in the reciprocal axes of the conventional cell."]}, "run_times": {"this_property": ["r²SCAN single point with band energies (4 atoms, 4,050 k-points, bands at 504 k-points, spin-polarised): 12 s on 16 vCPUs (AMD EPYC).", "BoltzTraP2, band interpolation and Boltzmann transport for one spin (4 atoms, 6 bands, 565 irreducible k-points): 5 s on 16 vCPUs (AMD EPYC).", "r²SCAN single point, 6 runs (spin-polarised): from 25 s (4 atoms, 864 k-points) to 2.3 min (8 atoms, 432 k-points) on 4 vCPUs (Intel Xeon), summing to 7.3 min.", "Together these used 34 vCPU-minutes."]}}